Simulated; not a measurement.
{"fragment": "Al(Me-amd)", "formula": "AlC4H9N2", "abbreviations": {"Me-amd": "N,N'-dimethylacetamidinate, C4H9N2"}, "face": "θ-CuAl₂(101)", "about": "Part of a network of reactions for the thermal atomic layer deposition of CuAl2 on itself. The slab was cut from the crystal at rev-vdW-DF2's lattice (a = 6.044, c = 4.870 Å), and is 6.3 Å thick, with its lowest 42% of atoms held and Al and Cu outermost. In rev-vdW-DF2 its surface energy is 20% above that of the lowest face that was tried, (001), at chemical potentials midway between those of the film's equilibria with its two neighbouring solids. In rev-vdW-DF2's tests of this slab with Cl, CO and an adatom, a finer k-mesh than the energies' moved an energy of adsorption by up to 0.03 eV (2.5%), a wider cell (where the site was the same) by 0.01 eV (1.1%), and more held layers by 0.11 eV (10.4%), where the percentages are of those energies' mean size. By rev-vdW-DF2's static energies this ending would take up more Al even at the film's Al-poor limit, so a lone fragment here binds to a face that would probably be partly covered. The film is taken to be this form of the crystal, though it may grow in another, or be amorphous.", "method": "Plane-wave PAW DFT. rev-vdW-DF2 made the structures and vibrations, from starts that learned potentials proposed, and r²SCAN+rVV10, optB88-vdW and RPBE are single points on those structures. optB88-vdW is close kin to rev-vdW-DF2, so their agreement shows little, and RPBE has no dispersion, so it binds large fragments too weakly. A star marks what is adsorbed. Each fragment is alone in its cell on a clean face, where a film that grows is crowded and rough. Energies are electronic, with no zero-point energy unless they say so. The slab is Al48Cu24, with its lowest 30 atoms held, in a cell of 1.41 nm² by 25 Å, with a dipole correction. Its k-mesh is 2×2 shifted for structures and 3×3 shifted for energies, which are extrapolated from a Gaussian smearing of 0.2 eV. Each energy had a search for lower electronic states. rev-vdW-DF2's also tested for a magnet, and the other methods have spin only where it found one. Free molecules and solids were relaxed in rev-vdW-DF2 too, in cells and meshes of their own, and each method has one cutoff for them and the slab. Atoms count as bonded within 1.22 times the sum of their covalent radii plus 0.1 Å, and hollows of different stacking aren't told apart. Wavenumbers are with the slab held still, so by the reduced mass the stretch of a bond to one of its atoms is too low, by up to about half where that atom is much the lighter.", "search": "The learned potential PET-MAD relaxed 112 starts, which were made by docking it at random sites. It then tried 96 changes to the lowest. Another learned potential relaxed 144 more starts. DFT relaxed 5 of the proposed structures.", "known_errors": ["Against 9 binding energies of H, O and small molecules on Ru, Rh and Ir, derived from measurements, the mean absolute error was 0.33 eV (29% of the mean size) in rev-vdW-DF2, 0.49 (43%) in r²SCAN+rVV10, 0.33 (29%) in optB88-vdW and 0.29 (25%) in RPBE. In rev-vdW-DF2, all of them were too strong. RPBE's error is mostly that of NH₃ and two alkanes, which it binds too weakly or not at all. In rev-vdW-DF2, 7 differences between them of over 0.2 eV (0.61 on average) were 25% off, and 100% had the right sign. So rev-vdW-DF2 missed our pass mark (0.2 eV and 25%, with differences under 50% off and 85% right in sign). Trends between faces are barely tested. No measured case had a halogen, a precursor or a large ligand, or was on Mo or a compound.", "In all 26 whole reactions that were checked against tabulated enthalpies (of metal halides, carbonyls and RuO₄), all four methods put the way from the gaseous precursor to the film too far uphill, by a mean 1.6 to 1.9 eV a molecule (47% to 57% of the mean size). Their spread doesn't show this error, and how it's shared among the steps is unknown.", "A random 75 early fragments were searched again, about three times as hard and from another seed. In rev-vdW-DF2 that found a state over 0.1 eV lower (3% of a mean formation energy) in 6 of them, by at most 0.8 eV. The larger ones among them had had about 50 to 65 starts on PET-MAD, where later ones have 112."], "formation_energy_eV": {"reaction": "Al(solid) + 4 CH4(g) + 2 NH3(g) → Al(Me-amd)* + 6.5 H2(g)", "rev-vdW-DF2": 2.7, "r²SCAN+rVV10": 2.98, "optB88-vdW": 2.53, "RPBE": 4.47, "range": "1.94 eV, 61% of their mean size (0.45 eV without RPBE)", "signs": "agree"}, "in_rev-vdW-DF2": {"bonded": "Al to 5 Al and 1 Cu; N to 1 Al", "bonds_to_the_slab_Å": {"Al1–Cu(s)": [2.52], "Al1–Al(s)": [2.73, 2.73, 2.74, 2.81, 2.85], "N12–Al(s)": [1.96]}, "own_bonds_Å": {"Al1–N6": 1.92, "C2–N6": 1.47, "N6–C7": 1.34, "C7–C8": 1.5, "C7–N12": 1.34, "N12–C13": 1.47}, "bader_charge_e": -0.09, "bader_charges_e": {"Al1": 0.82, "C2": 0.32, "N6": -1.38, "C7": 1.02, "C8": 0.01, "N12": -1.36, "C13": 0.31}, "work_function_eV": {"clean": 4.6, "with_it": 3.53}, "d_band_centre_of_the_bonded_atoms_when_clean_eV": -3.3, "largest_move_of_a_slab_atom_Å": 0.22, "poses_and_their_eV_above_it_on_the_structures_mesh": [["Al to 5 Al and 1 Cu; N to 1 Al", 0.0], ["Al to 5 Al and 1 Cu; N to 1 Al", 0.08]], "structure_Å": "Al1 0.00 0.00 0.64; C2 1.05 -0.51 3.24; H3 1.67 0.24 2.74; H4 0.70 -0.08 4.19; H5 1.71 -1.38 3.45; N6 -0.06 -0.87 2.35; C7 -0.91 -1.85 2.70; C8 -0.76 -2.55 4.02; H9 -1.73 -2.67 4.52; H10 -0.36 -3.56 3.85; H11 -0.08 -2.03 4.70; N12 -1.88 -2.24 1.87; C13 -2.81 -3.29 2.33; H14 -2.28 -4.22 2.60; H15 -3.50 -3.53 1.51; H16 -3.42 -2.95 3.18; Al(s) 0.31 0.52 -2.03; Al(s) -1.70 1.88 -0.59; Al(s) 1.42 -2.01 -0.81; Cu(s) 2.33 0.33 -0.27; Al(s) 1.01 2.45 0.00; Al(s) -2.21 -1.51 0.08"}, "run_times": ["a search for a fragment's poses with the learned potential PET-MAD (88 atoms): 808 s on 16 vCPUs (Intel Xeon).", "relaxations with a learned potential, and not DFT (88 atoms): 21 s on one shared H100.", "rev-vdW-DF2 relaxation of a slab, 6 runs (72 to 88 atoms): 53 to 809 s each on 16 vCPUs (AMD EPYC, Intel Xeon).", "rev-vdW-DF2 single point on a slab, with a search for lower electronic states, 3 runs (72 to 88 atoms): 18 to 390 s each on 16 vCPUs (AMD EPYC, Intel Xeon).", "r²SCAN+rVV10 single point on a slab, with a search for lower electronic states, 2 runs (72 to 88 atoms): 176 to 322 s each on 16 vCPUs (Intel Xeon).", "optB88-vdW single point on a slab, with a search for lower electronic states, 2 runs (72 to 88 atoms): 32 to 68 s each on 16 vCPUs (Intel Xeon).", "RPBE single point on a slab, with a search for lower electronic states, 2 runs (72 to 88 atoms): 27 to 125 s each on 16 vCPUs (AMD EPYC, Intel Xeon).", "rev-vdW-DF2 force constants of an adsorbate by finite differences in the DFT code, 3 runs (88 atoms): 470 to 861 s each on 16 vCPUs (AMD EPYC, Intel Xeon)."]}